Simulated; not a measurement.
{"formula": "SrFeIO6", "space_group": "P312", "property": "orbital make-up of the electronic states", "method": {"name": "r²SCAN, with Löwdin's projections of the states", "program": "our DFT code", "known_error": "In our tests on 61 crystals, our DFT code and VASP agreed within 0.05 eV on a centre and 1 point on a share nine times in ten, but another choice of orbitals often changes a share by 10 to 60% of itself, and typically moves a centre by 0.1 eV, or by 0.3 for an early metal's d and 0.7 for a metal's p."}, "notes": ["Our DFT code projects the states on free atoms' orbitals, made orthogonal by Löwdin's method, and our own script averages over energy, so counts and shares are approximate.", "A shell's centre is the mean energy of the middle 80% of its filled states, over all its element's atoms, and its marks are the means around their 10% and 90% points. Its count includes its share of the bonds, so a formally empty shell has one too.", "What a shell has below the lowest energy that is counted, as in the 2s bands of N, O and F, is left out, so its count can be short.", "Energies are from the valence-band top, and states are counted down to −12 eV. A shell may have gaps between its marks, so its centre is a mean and needn't be a level. Weight in a distant band can pull a mark far out, and the centre too.", "The shares of the highest filled and the lowest empty state are means over any states that are degenerate with them. Those within 0.3 eV can differ, since a flatter band nearby can outweigh that state.", "The rest of the states lies in shells that aren't named, such as most elements' outer s, or in no orbital, as between the atoms. Most metals' empty p shells aren't projected on, so their neighbours' counts and shares take in part of that weight.", "The empty d shell of Sr is projected on for the shares, and not for the counts.", "The d shell of Sr is wide enough to take in part of the neighbours' states, so its weight in the filled states can be too high.", "These states are calculated without spin–orbit coupling, which would split I 5p.", "The remaining notes are on the crystal's structure and ground state.", "A non-collinear magnetic order, of which none was calculated, may be lower.", "r²SCAN can choose the wrong magnetic order, or give one to a crystal that really has none."], "caution": "The crystal's structure or ground state is in some doubt; see the notes after the results.", "values": {"filled_shells": {"Fe 3d": {"electrons_per_atom": 5.7, "centre_eV": -4.11, "lower_mark_eV": -6.1, "upper_mark_eV": -1.0}, "I 5p": {"electrons_per_atom": 1.4, "centre_eV": -6.74, "lower_mark_eV": -7.1, "upper_mark_eV": -5.1}, "O 2p": {"electrons_per_atom": 5.0, "centre_eV": -3.06, "lower_mark_eV": -6.4, "upper_mark_eV": -1.2}}, "shares_within_0.3_eV_of_the_valence_band_top_percent": {"O 2p": 69, "Fe 3d": 27, "Sr 4d": 1, "the rest": 3}, "shares_within_0.3_eV_of_the_conduction_band_bottom_percent": {"Fe 3d": 78, "O 2p": 14, "the rest": 7}, "shares_of_the_highest_filled_state_percent": {"O 2p": 70, "Fe 3d": 27, "Sr 4d": 1, "the rest": 2}, "shares_of_the_lowest_empty_state_percent": {"Fe 3d": 68, "O 2p": 16, "the rest": 15}}, "structure": {"cell": {"a": 5.202, "c": 5.35}, "sites": [["Sr", "1a", 0, 0, 0], ["Fe", "1d", "1/3", "2/3", 0.5], ["I", "1f", "2/3", "1/3", 0.5], ["O", "6l", 0.3876, 0.0199, 0.7007]], "relaxed_in": "r²SCAN", "starting_structure": "a calculated one, made by putting other elements into a structure from the Materials Project or the Crystallography Open Database and relaxing it with the learned potential PET-OMat"}, "ground_state": {"method": "r²SCAN", "program": "our DFT code", "energy_above_hull_meV_per_atom": 0, "magnetic_order": "antiferromagnetic"}, "notes_on_the_results": {"notes": ["The remaining notes are on the crystal's structure and ground state.", "Without a U, the gap in r²SCAN of a compound with moments on an open d shell can be several times too narrow."]}, "run_times": {"this_property": ["Our DFT code, r²SCAN single point with density of states, 2 runs (18 atoms, 6×6×6 k-mesh, 12×12×12 k-mesh for the density of states, spin-polarised): 1.9 to 2.2 min each on 16 vCPUs (AMD EPYC).", "Of these, the runs added for the analysis of the shells (methods run: r²SCAN) used 31 vCPU-minutes.", "Of these, the runs added for the analysis of the band edges (methods run: r²SCAN) used 35 vCPU-minutes.", "A calculation may also rest on runs that weren't added for it."]}}